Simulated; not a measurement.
{"formula": "KNaCmF6", "space_group": "P-3", "property": "effective masses", "method": {"name": "r²SCAN without spin–orbit coupling or phonons, as the bare bands' conductivity masses, averaged over each edge's carriers at 300 K", "program": "The DFT code and BoltzTraP2 26.3.1"}, "notes": ["A carrier's mass is the harmonic mean over directions.", "The distance to the next band is the least at one k-point, among the states within 0.1 eV of the edge.", "A density-of-states mass is that of one band with both spins which would hold as many carriers.", "The moments are held in their order, which a real crystal may have lost at 300 K. Another order, even of nearly the same energy, can halve or double a heavy mass.", "Values are capped at 50 mₑ. A heavier mass is only rough, and the interpolation's noise can make it far too light.", "In reality an actinide's 5f bands are much changed by spin–orbit coupling and by correlation, which are left out, so the figures for any edge that is made of them are only a rough guide.", "Coordinates of k are in the reciprocal axes of the conventional cell.", "The remaining notes are on the crystal's structure and ground state.", "Nearly all the compounds of Cm from which the hull is built are copies of like elements' compounds, so a missing competing phase is likelier than usual.", "A partly filled 5f shell has several states in r²SCAN, and a calculation can end in one that is up to 0.1 eV per atom above the lowest, with another gap and another ranking of the magnetic orders.", "The ground state's moments on curium are the spins alone, without the orbital moments that spin–orbit coupling brings. The real moments on curium, and their order, may be quite different, or they may vanish.", "r²SCAN puts the filled 5f levels of curium too high and the empty ones too low, so the real gap may be much wider than r²SCAN's, as it was by 1.5 to 2 eV in our tests of three dioxides.", "r²SCAN can choose the wrong magnetic order, or give one to a crystal that really has none."], "caution": "Some of these results are doubtful; see the notes after them.", "values": {"electron_mass_mₑ": 9.6, "electron_masses_by_direction_mₑ": {"in the ab plane": 9.1, "along c": 11}, "electron_density_of_states_mass_mₑ": 4.7, "effective_density_of_conduction_states_at_300_K_per_cm3": 2.6e+20, "conduction_bottom_at": "A", "distance_to_the_next_conduction_band_of_its_spin_eV": 0.0, "distance_to_the_conduction_bottom_of_the_other_spin_eV": 3.01, "hole_mass_mₑ": 15, "hole_masses_by_direction_mₑ": {"in the ab plane": 10, "along c": "over 50"}, "hole_density_of_states_mass_mₑ": 9.2, "effective_density_of_valence_states_at_300_K_per_cm3": 7e+20, "valence_top_at": "near k = (0.67, −0.33, 0.23)", "distance_to_the_next_valence_band_of_its_spin_eV": 0.0, "distance_to_the_valence_top_of_the_other_spin_eV": 0.68}, "structure": {"cell": {"a": 6.177, "c": 7.683}, "sites": [["K", "2d", "1/3", "2/3", 0.1131], ["Na", "2c", 0, 0, 0.2836], ["Cm", "2d", "1/3", "2/3", 0.6255], ["F", "6g", 0.0665, 0.3842, 0.4031], ["F", "6g", 0.1026, 0.3811, 0.8186]], "relaxed_in": "r²SCAN", "starting_structure": "a guess, made by putting other elements into another crystal's structure, with its cell estimated from like compounds, by learned potentials and a fit to DFT's volumes"}, "ground_state": {"method": "r²SCAN", "program": "dft", "energy_above_hull_meV_per_atom": 13, "magnetic_order": "ferromagnetic", "kind_of_order_is_decided_in_this_method": false}, "notes_on_the_results": {"notes": ["Holes, whose edge lies at a point near k = (0.67, −0.33, 0.23): 10.3 mₑ in the ab plane and 130 along c, with a harmonic mean of 14.8. Their density-of-states mass, that of one band with both spins which would hold as many carriers as all their valleys do, is 9.22 mₑ. At the edge's own wavevector, the next band of its spin lies 0.18 eV lower. Among the states within 0.1 eV of the edge, that vertical distance falls to zero. The other spin's edge lies about 0.68 eV lower.", "HSE06 puts the valence top at K, so the holes' masses may differ from these.", "The gap of these bands, 0.26 eV, is well under HSE06's, 2.08, so their edges may be other states than the real ones, or have other shapes.", "The remaining notes are on the crystal's structure and ground state.", "The magnetic order is undecided, since the lowest states are too close to rank with confidence."], "on_the_method": {"known_error": "We have no test on magnets or on bands as narrow as its electrons' and holes', whose masses depend strongly on the functional, and whose real carriers often hop as small polarons."}}, "run_times": {"this_property": ["r²SCAN single point with band energies, 5 runs (18 atoms, 144 k-points, spin-polarised): from 33 s (bands at 1 k-point) to 82 s (bands at 320 k-points) on 16 vCPUs, summing to 4.1 min.", "BoltzTraP2, band interpolation and Boltzmann transport (18 atoms, 11 bands, 80 irreducible k-points): 5 s on 4 vCPUs (Intel Xeon).", "Together these used 66 vCPU-minutes."]}}